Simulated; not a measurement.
{"formula": "LiCu3TiSe4", "space_group": "P-43m", "property": "Bader charges", "method": {"name": "r²SCAN, with Bader's analysis of the density", "program": "our DFT code", "known_error": "In our tests on over 100 crystals, our DFT code's and VASP's mean charges of an element differed by 0.01 e in the median, and by about 0.3 e at most, in perchlorates, where our DFT code's match a calculation with all the electrons."}, "notes": ["A Bader charge is not an oxidation state: in a salt it's usually smaller, and in an alloy it also counts how the atoms share the space.", "Our own script averages the atoms' charges, and gives any maximum of the density on a bond between two like atoms of a non-metal or metalloid to those atoms.", "The remaining notes are on the crystal's structure and ground state.", "r²SCAN puts Cu's and Ag's filled d levels too high, so such a compound's gap is typically 0.6 to 1.1 eV too narrow, and can close."], "values": {"mean_charges_e": {"Li": 0.89, "Cu": 0.36, "Ti": 1.59, "Se": -0.89}, "mean_basin_volumes_Å3": {"Li": 3.9, "Cu": 15.4, "Ti": 10.1, "Se": 31.5}}, "structure": {"cell": {"a": 5.707}, "sites": [["Li", "1a", 0, 0, 0], ["Cu", "3c", 0, 0.5, 0.5], ["Ti", "1b", 0.5, 0.5, 0.5], ["Se", "4e", 0.2572, 0.2572, 0.2572]], "relaxed_in": "r²SCAN", "starting_structure": "a calculated one, made by putting other elements into a structure from the Materials Project or the Crystallography Open Database and relaxing it with the learned potential PET-OMat"}, "ground_state": {"method": "r²SCAN", "program": "our DFT code", "energy_above_hull_meV_per_atom": 0, "magnetic_order": "none"}, "run_times": {"this_property": ["Our DFT code, r²SCAN single point with Bader charges (9 atoms, 256 k-points): 36 s on 4 vCPUs (Intel Xeon)."]}}